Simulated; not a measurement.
{"formula": "TiSi2", "space_group": "P6_222", "property": "surface energy and work function", "of": {"face": "(1 0 -1 0)", "terminations": ["Ti, with 2 Si at 0.66 Å beneath it as cut", "2 Si, with Si at 0.66 Å beneath it as cut"]}, "method": {"name": "r²SCAN on a slab", "program": "dft", "known_error": "In our r²SCAN tests, work functions were 0.2 eV too low on average and up to 0.7 (37 faces of 16 crystals), and five elements' mean surface energies within 21% of measurement; compounds' are untested."}, "notes": ["The surface stress is rough: in our test on one face of a metal, it went from 0.8 to 1.9 N/m with the mesh and the thickness.", "The cut breaks 29.2 Ti–Si (2.58 to 2.76 Å), 22.7 Si–Si (2.55 to 2.76 Å) and 6.5 Ti–Ti (3.21 Å) bonds per nm², for the two new faces together.", "The slab's two sides differ, so its energy and stress are their means, and any pair of numbers is in the order of the terminations.", "The slab is bare and stoichiometric. A learned potential (PET-OMat) chose its cut and starting positions, from which r²SCAN relaxed it, with its middle held. A reconstruction may have been missed, and no other thickness was tried."], "structure": {"cell": {"a": 4.708, "c": 6.555}, "sites": [["Ti", "3c", 0.5, 0, 0], ["Si", "6i", 0.1615, 0.323, 0]], "relaxed_in": "r²SCAN", "starting_structure": "a calculated one from the Materials Cloud three-dimensional crystals database, as copied in the data set Massive Atomic Diversity", "slab": {"atoms": 27, "thickness_A": 12.2, "surface_cell": {"a": 4.71, "b": 6.56, "gamma": 90.0}}}, "values": {"mean_surface_energy_J_per_m2": 1.96, "work_function_eV": [3.23, 4.3], "mean_tensile_surface_stress_averaged_over_directions_N_per_m": 0.2, "outer_atoms_move_out_from_slab_middle_A": [{"Ti": -0.18}, {"Si": -0.37}]}, "measured": ["Measured on TiSi2 (Fddd): work function 4.53 eV (photoemission in ultrahigh vacuum).", "Measured on TiSi2 (Fddd): work function 4 eV (approximate mid-value of reported values).", "Measured on TiSi2 (Fddd): work function 3.95 eV."], "ground_state": {"method": "r²SCAN", "program": "dft", "energy_above_hull_meV_per_atom": 38, "magnetic_order": "none"}, "notes_on_the_results": {"notes": ["Another cut of this face gives 1.92 J/m².", "The remaining notes are on the crystal's structure and ground state.", "The crystal lies 38 meV per atom above another structure of this formula, one from the Materials Project in space group Cmcm."]}, "run_times": {"this_property": ["The learned potential PET-OMat, first guess at the structure, which DFT may not use (9 atoms): 8 s on 4 vCPUs (Intel Xeon).", "The learned potential PET-OMat, screening and relaxations of candidate slabs, 3 runs (at most 112 atoms): from 23 s (1 face) to 5.4 min (14 faces) on 16 vCPUs, summing to 6.6 min.", "r²SCAN relaxation in a fixed cell, 5 runs (cell with vacuum): from 12 s (18 atoms, 64 k-points, 6 steps) to 53 s (54 atoms, 24 k-points, 7 steps) on 16 vCPUs (AMD EPYC), summing to 3.0 min.", "r²SCAN single point, 6 runs: from 12 s (18 atoms, 144 k-points, cell with vacuum) to 47 s (27 atoms, 84 k-points, cell with vacuum) on 16 vCPUs (AMD EPYC), summing to 3.6 min.", "r²SCAN single point, 3 runs (9 atoms): from 14 s (1,440 k-points) to 99 s (1,596 k-points) on 4 vCPUs (AMD EPYC), summing to 2.7 min.", "Together these used 3.7 vCPU-hours.", "These runs were for 5 cuts of its faces together."]}}